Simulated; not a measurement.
{"material": "monolayer GaS on Pt(111)", "family": "contacts to monolayer semiconductors", "design": {"channel": "GaS", "contact": "Pt", "face": null}, "system": "monolayer GaS on Pt(111)", "channel": "GaS", "contact": "Pt", "contact_structure": "fcc", "contact_face": "(111)", "method": "One unstrained sheet on a slab of the contact, relaxed in r²SCAN+rVV10 by our DFT code, with 0.1 eV of Gaussian smearing, from a structure that the learned potential PET-MAD had chosen and relaxed. The free sheet's HSE06 band edges, with spin–orbit shifts from r²SCAN in VASP, are placed by the electrostatic potential at the sheet's innermost atoms. The values are the cells' weighted mean.", "check_against_measurements": {"summary": "Against published spectra of 18 monolayers on clean conductors (such as those of Bruix et al.), hole barriers were 0.20 eV off (root mean square, and 0.64 at worst), and the change from one channel to another 0.13 eV off, while three monolayer transistors' electron barriers (Xing et al. and Liu et al.) were 0.16 to 0.63 eV under the calculated ones. The change from one contact to another is much less sure: in those spectra it was 0.23 eV off, no better than predicting no change (0.20), and in devices, mostly of thicker flakes that were calculated as one sheet, it was 0.34 eV off against 0.42, a gain that rests on one laboratory's series, with only 5 of 14 large calculated changes measured at half their size or more. One more measured contact gave no result, as its relaxation didn't settle. A later comparison, with one spectrum each of MoSSe, WSSe, PtTe₂, phosphorene, arsenene and PbI₂ (such as that of Sakano et al.), was worse: their hole barriers were 0.38 eV off (0.73 for phosphorene), and a change of channel 0.41 eV, against 0.73 for predicting none. Beyond those, only the dichalcogenides of Mo and W, PtSe₂, InSe and GaSe were compared. The other properties, the metallic compounds and most of the other contacts weren't.", "properties": {"electron barrier": {"bar": "missed, with an error of 0.23 eV in a change of contact in spectra, against 0.20 for predicting no change, though it met the bar in devices and, over all the spectra, for a change of channel", "least_change_taken_as_resolved": "0.45 eV"}, "hole barrier": {"bar": "missed, with an error of 0.23 eV in a change of contact in spectra, against 0.20 for predicting no change, though it met the bar in devices and, over all the spectra, for a change of channel", "least_change_taken_as_resolved": "0.45 eV"}}, "failed": {"a barrier's change between two contacts, against spectra": "an error in a change of 0.23 eV, against a bar of 0.40 and 0.20 for predicting no change, though it beat that against devices"}}, "limits": "This is an ideal, clean and static contact to an undoped sheet, unlike a metal that is evaporated straight onto one. The free sheet's edges are moved rigidly, which leaves out the contact's screening of the gap and the mixing of their states. Barriers read from transistors can be far lower. Only pure Fe, Co and Ni have spin, and no charge density wave is looked for, though a contact's free top layer can relax into one. The sheet can shift one thin slab's work function by up to about 0.3 eV.", "caution": "Some of these results are doubtful; see the notes after them.", "definitions": "The electron barrier is the sheet's conduction edge less the Fermi level, and the hole barrier the Fermi level less its valence edge. The spacing is between the two facing planes of atoms. The work of separation parts the two without letting either relax.", "free_sheet": {"structure": "GaSe type", "lattice_A": [3.576, 3.576], "ionisation_energy_eV": 6.808, "electron_affinity_eV": 3.534}, "values": {"electron_barrier_eV": 1.104, "hole_barrier_eV": 2.171, "work_function_of_slab_underside_eV": 5.878, "vacuum_level_change_on_adding_sheet_eV": -1.249, "rigid_work_of_separation_J_per_m2": 0.783, "spacing_between_outer_planes_A": 2.404}, "cells": [{"contact_thickness": "4 planes", "contact_strains": [-0.0159, -0.0159], "area_A2": 77.52, "weight": 0.5, "values": {"electron_barrier_eV": 1.115, "hole_barrier_eV": 2.159, "work_function_of_slab_underside_eV": 5.874, "vacuum_level_change_on_adding_sheet_eV": -1.236, "rigid_work_of_separation_J_per_m2": 0.768, "spacing_between_outer_planes_A": 2.428}, "largest_force_eV_per_A": 0.014, "structure_from_learned_potential": {"cell_A": [[-1.788, 9.291, 0.0], [-7.152, -6.194, 0.0], [0.0, 0.0, 28.195]], "symbols": ["Ga", "Ga", "S", "S", "Ga", "Ga", "S", "S", "Ga", "Ga", "S", "S", "Ga", "Ga", "S", "S", "Ga", "Ga", "S", "S", "Ga", "Ga", "S", "S", "Ga", "Ga", "S", "S", "Pt", "Pt", "Pt", "Pt", "Pt", "Pt", "Pt", "Pt", "Pt", "Pt", "Pt", "Pt", "Pt", "Pt", "Pt", "Pt", "Pt", "Pt", "Pt", "Pt", "Pt", "Pt", "Pt", "Pt", "Pt", "Pt", "Pt", "Pt", "Pt", "Pt", "Pt", "Pt", "Pt", "Pt", "Pt", "Pt", "Pt", "Pt", "Pt", "Pt", "Pt", "Pt", "Pt", "Pt", "Pt", "Pt", "Pt", "Pt"], "positions_A": [[-6.269, -3.609, 19.972], [-6.268, -3.61, 17.498], [-6.273, -1.556, 21.086], [-6.173, -1.508, 16.466], [-8.061, -0.529, 19.997], [-8.053, -0.556, 17.528], [-8.065, 1.533, 21.1], [-7.999, 1.504, 16.457], [-4.469, -0.489, 20.072], [-4.434, -0.488, 17.629], [-4.481, 1.553, 21.195], [-4.478, 1.552, 16.5], [-6.253, 2.564, 20.072], [-6.267, 2.531, 17.629], [-6.277, 4.661, 21.087], [-6.281, 4.55, 16.469], [-0.887, -0.507, 20.0], [-0.866, -0.49, 17.531], [-0.891, 1.556, 21.091], [-0.984, 1.614, 16.467], [-2.716, 2.582, 20.074], [-2.736, 2.609, 17.63], [-2.705, 4.668, 21.101], [-2.763, 4.625, 16.46], [-4.492, 5.695, 20.0], [-4.518, 5.702, 17.531], [-4.459, 7.75, 21.103], [-4.464, 7.818, 16.457], [0.005, 0.005, 13.967], [-0.896, 4.647, 13.966], [-1.752, 2.03, 14.111], [-2.699, -0.554, 14.106], [-3.577, -3.088, 13.966], [-2.682, 6.715, 13.978], [-3.528, 4.143, 14.109], [-4.469, 1.555, 14.113], [-5.417, -1.034, 14.108], [-6.256, -3.607, 13.95], [-6.238, 3.67, 14.109], [-7.182, 1.076, 14.106], [-7.45, 2.581, 11.69], [-6.556, -2.065, 11.69], [-7.45, -4.645, 11.69], [-1.192, -1.032, 11.69], [-3.874, 5.678, 11.69], [-8.344, 0.0, 11.69], [-2.086, 3.613, 11.69], [-2.98, 1.032, 11.69], [-3.874, -1.548, 11.69], [-4.768, -4.129, 11.69], [-4.768, 3.097, 11.69], [-5.662, 0.516, 11.69], [-5.96, 2.065, 9.367], [-5.066, -2.581, 9.367], [-7.748, 4.129, 9.367], [-1.49, 7.742, 9.367], [-2.384, 5.161, 9.367], [-6.854, -0.516, 9.367], [-0.596, 3.097, 9.367], [-1.49, 0.516, 9.367], [-2.384, -2.065, 9.367], [-5.066, 4.645, 9.367], [-3.278, 2.581, 9.367], [-4.172, 0.0, 9.367], [-4.47, 1.548, 7.0], [-5.364, 6.194, 7.0], [-6.258, 3.613, 7.0], [-7.152, 1.032, 7.0], [-0.894, 4.645, 7.0], [-5.364, -1.032, 7.0], [-6.258, -3.613, 7.0], [0.0, 0.0, 7.0], [-2.682, 6.71, 7.0], [-3.576, 4.129, 7.0], [-1.788, 2.065, 7.0], [-2.682, -0.516, 7.0]]}, "structure_after_dft": {"cell_A": [[-1.788, 9.291, 0.0], [-7.152, -6.194, 0.0], [0.0, 0.0, 28.195]], "symbols": ["Ga", "Ga", "S", "S", "Ga", "Ga", "S", "S", "Ga", "Ga", "S", "S", "Ga", "Ga", "S", "S", "Ga", "Ga", "S", "S", "Ga", "Ga", "S", "S", "Ga", "Ga", "S", "S", "Pt", "Pt", "Pt", "Pt", "Pt", "Pt", "Pt", "Pt", "Pt", "Pt", "Pt", "Pt", "Pt", "Pt", "Pt", "Pt", "Pt", "Pt", "Pt", "Pt", "Pt", "Pt", "Pt", "Pt", "Pt", "Pt", "Pt", "Pt", "Pt", "Pt", "Pt", "Pt", "Pt", "Pt", "Pt", "Pt", "Pt", "Pt", "Pt", "Pt", "Pt", "Pt", "Pt", "Pt", "Pt", "Pt", "Pt", "Pt"], "positions_A": [[-6.265, -3.607, 19.975], [-6.263, -3.606, 17.521], [-6.265, -1.552, 21.079], [-6.195, -1.512, 16.456], [-8.051, -0.513, 20.005], [-8.053, -0.538, 17.558], [-8.061, 1.549, 21.094], [-8.005, 1.515, 16.451], [-4.468, -0.499, 20.049], [-4.443, -0.495, 17.619], [-4.476, 1.554, 21.143], [-4.475, 1.554, 16.475], [-6.259, 2.574, 20.048], [-6.266, 2.552, 17.619], [-6.272, 4.657, 21.078], [-6.27, 4.579, 16.457], [-0.898, -0.507, 20.006], [-0.872, -0.496, 17.559], [-0.892, 1.559, 21.079], [-0.959, 1.599, 16.456], [-2.702, 2.588, 20.049], [-2.715, 2.608, 17.62], [-2.689, 4.662, 21.094], [-2.745, 4.632, 16.452], [-4.48, 5.684, 20.005], [-4.499, 5.702, 17.558], [-4.467, 7.743, 21.094], [-4.463, 7.81, 16.452], [0.004, 0.0, 13.965], [-0.897, 4.642, 13.965], [-1.755, 2.036, 14.08], [-2.689, -0.556, 14.076], [-3.578, -3.092, 13.964], [-2.682, 6.711, 13.963], [-3.538, 4.145, 14.075], [-4.471, 1.55, 14.096], [-5.407, -1.045, 14.079], [-6.258, -3.612, 13.938], [-6.25, 3.657, 14.078], [-7.184, 1.059, 14.074], [-7.45, 2.581, 11.673], [-6.556, -2.065, 11.673], [-7.45, -4.645, 11.673], [-1.192, -1.032, 11.673], [-3.874, 5.678, 11.673], [-8.344, 0.0, 11.673], [-2.086, 3.613, 11.673], [-2.98, 1.032, 11.673], [-3.874, -1.548, 11.673], [-4.768, -4.129, 11.673], [-4.768, 3.097, 11.673], [-5.662, 0.516, 11.673], [-5.96, 2.065, 9.369], [-5.066, -2.581, 9.369], [-7.748, 4.129, 9.369], [-1.49, 7.742, 9.369], [-2.384, 5.161, 9.369], [-6.854, -0.516, 9.369], [-0.596, 3.097, 9.369], [-1.49, 0.516, 9.369], [-2.384, -2.065, 9.369], [-5.066, 4.645, 9.369], [-3.278, 2.581, 9.369], [-4.172, 0.0, 9.369], [-4.47, 1.548, 7.036], [-5.364, 6.194, 7.036], [-6.258, 3.613, 7.036], [-7.152, 1.032, 7.036], [-0.894, 4.645, 7.036], [-5.364, -1.032, 7.036], [-6.258, -3.613, 7.036], [0.0, 0.0, 7.036], [-2.682, 6.71, 7.036], [-3.576, 4.129, 7.036], [-1.788, 2.065, 7.036], [-2.682, -0.516, 7.036]]}}, {"contact_thickness": "5 planes", "contact_strains": [-0.0159, -0.0159], "area_A2": 77.52, "weight": 0.5, "values": {"electron_barrier_eV": 1.092, "hole_barrier_eV": 2.182, "work_function_of_slab_underside_eV": 5.881, "vacuum_level_change_on_adding_sheet_eV": -1.262, "rigid_work_of_separation_J_per_m2": 0.798, "spacing_between_outer_planes_A": 2.38}, "largest_force_eV_per_A": 0.029, "structure_from_learned_potential": {"cell_A": [[-1.788, 9.291, 0.0], [-7.152, -6.194, 0.0], [0.0, 0.0, 30.546]], "symbols": ["Ga", "Ga", "S", "S", "Ga", "Ga", "S", "S", "Ga", "Ga", "S", "S", "Ga", "Ga", "S", "S", "Ga", "Ga", "S", "S", "Ga", "Ga", "S", "S", "Ga", "Ga", "S", "S", "Pt", "Pt", "Pt", "Pt", "Pt", "Pt", "Pt", "Pt", "Pt", "Pt", "Pt", "Pt", "Pt", "Pt", "Pt", "Pt", "Pt", "Pt", "Pt", "Pt", "Pt", "Pt", "Pt", "Pt", "Pt", "Pt", "Pt", "Pt", "Pt", "Pt", "Pt", "Pt", "Pt", "Pt", "Pt", "Pt", "Pt", "Pt", "Pt", "Pt", "Pt", "Pt", "Pt", "Pt", "Pt", "Pt", "Pt", "Pt", "Pt", "Pt", "Pt", "Pt", "Pt", "Pt", "Pt", "Pt", "Pt", "Pt", "Pt", "Pt"], "positions_A": [[-6.265, -3.61, 22.318], [-6.265, -3.611, 19.844], [-6.269, -1.557, 23.434], [-6.169, -1.509, 18.814], [-8.057, -0.53, 22.345], [-8.049, -0.556, 19.876], [-8.06, 1.532, 23.449], [-7.995, 1.504, 18.806], [-4.465, -0.489, 22.421], [-4.43, -0.488, 19.978], [-4.477, 1.553, 23.546], [-4.475, 1.551, 18.849], [-6.248, 2.563, 22.421], [-6.263, 2.531, 19.978], [-6.274, 4.66, 23.434], [-6.277, 4.549, 18.817], [-0.883, -0.508, 22.347], [-0.863, -0.492, 19.879], [-0.887, 1.555, 23.437], [-0.98, 1.612, 18.815], [-2.714, 2.58, 22.422], [-2.732, 2.608, 19.978], [-2.702, 4.667, 23.449], [-2.758, 4.624, 18.808], [-4.488, 5.694, 22.348], [-4.514, 5.701, 19.88], [-4.455, 7.75, 23.451], [-4.461, 7.817, 18.806], [0.006, 0.006, 16.315], [-0.896, 4.647, 16.314], [-1.751, 2.03, 16.458], [-2.698, -0.554, 16.453], [-3.577, -3.088, 16.314], [-2.682, 6.715, 16.327], [-3.527, 4.143, 16.457], [-4.469, 1.555, 16.461], [-5.417, -1.035, 16.456], [-6.256, -3.607, 16.299], [-6.238, 3.67, 16.457], [-7.182, 1.076, 16.455], [-7.45, 2.581, 14.032], [-6.556, -2.065, 14.032], [-7.45, -4.645, 14.032], [-1.192, -1.032, 14.032], [-3.874, 5.678, 14.032], [-8.344, 0.0, 14.032], [-2.086, 3.613, 14.032], [-2.98, 1.032, 14.032], [-3.874, -1.548, 14.032], [-4.768, -4.129, 14.032], [-4.768, 3.097, 14.032], [-5.662, 0.516, 14.032], [-5.96, 2.065, 11.706], [-5.066, -2.581, 11.706], [-7.748, 4.129, 11.706], [-1.49, 7.742, 11.706], [-2.384, 5.161, 11.706], [-6.854, -0.516, 11.706], [-0.596, 3.097, 11.706], [-1.49, 0.516, 11.706], [-2.384, -2.065, 11.706], [-5.066, 4.645, 11.706], [-3.278, 2.581, 11.706], [-4.172, 0.0, 11.706], [-4.47, 1.548, 9.372], [-5.364, 6.194, 9.372], [-6.258, 3.613, 9.372], [-7.152, 1.032, 9.372], [-0.894, 4.645, 9.372], [-5.364, -1.032, 9.372], [-6.258, -3.613, 9.372], [0.0, 0.0, 9.372], [-2.682, 6.71, 9.372], [-3.576, 4.129, 9.372], [-1.788, 2.065, 9.372], [-2.682, -0.516, 9.372], [-2.98, 1.032, 7.0], [-3.874, 5.678, 7.0], [-4.768, 3.097, 7.0], [-5.662, 0.516, 7.0], [-6.556, -2.065, 7.0], [-3.874, -1.548, 7.0], [-6.556, 5.161, 7.0], [-7.45, 2.581, 7.0], [-8.344, 0.0, 7.0], [-2.086, 3.613, 7.0], [-7.45, -4.645, 7.0], [-2.98, 8.258, 7.0]]}, "structure_after_dft": {"cell_A": [[-1.788, 9.291, 0.0], [-7.152, -6.194, 0.0], [0.0, 0.0, 30.546]], "symbols": ["Ga", "Ga", "S", "S", "Ga", "Ga", "S", "S", "Ga", "Ga", "S", "S", "Ga", "Ga", "S", "S", "Ga", "Ga", "S", "S", "Ga", "Ga", "S", "S", "Ga", "Ga", "S", "S", "Pt", "Pt", "Pt", "Pt", "Pt", "Pt", "Pt", "Pt", "Pt", "Pt", "Pt", "Pt", "Pt", "Pt", "Pt", "Pt", "Pt", "Pt", "Pt", "Pt", "Pt", "Pt", "Pt", "Pt", "Pt", "Pt", "Pt", "Pt", "Pt", "Pt", "Pt", "Pt", "Pt", "Pt", "Pt", "Pt", "Pt", "Pt", "Pt", "Pt", "Pt", "Pt", "Pt", "Pt", "Pt", "Pt", "Pt", "Pt", "Pt", "Pt", "Pt", "Pt", "Pt", "Pt", "Pt", "Pt", "Pt", "Pt", "Pt", "Pt"], "positions_A": [[-6.26, -3.606, 22.262], [-6.258, -3.606, 19.804], [-6.26, -1.557, 23.378], [-6.179, -1.504, 18.758], [-8.046, -0.513, 22.31], [-8.046, -0.54, 19.862], [-8.059, 1.548, 23.401], [-8.001, 1.511, 18.755], [-4.46, -0.496, 22.362], [-4.429, -0.499, 19.935], [-4.472, 1.555, 23.459], [-4.471, 1.555, 18.802], [-6.254, 2.57, 22.361], [-6.271, 2.547, 19.934], [-6.273, 4.659, 23.377], [-6.265, 4.565, 18.759], [-0.894, -0.506, 22.31], [-0.868, -0.494, 19.863], [-0.883, 1.562, 23.378], [-0.967, 1.605, 18.759], [-2.702, 2.59, 22.362], [-2.712, 2.618, 19.935], [-2.684, 4.665, 23.401], [-2.744, 4.635, 18.755], [-4.476, 5.684, 22.31], [-4.496, 5.7, 19.862], [-4.46, 7.742, 23.402], [-4.455, 7.812, 18.755], [0.006, -0.0, 16.313], [-0.898, 4.641, 16.313], [-1.756, 2.031, 16.439], [-2.692, -0.555, 16.433], [-3.58, -3.09, 16.312], [-2.682, 6.71, 16.31], [-3.538, 4.142, 16.432], [-4.47, 1.55, 16.452], [-5.41, -1.042, 16.44], [-6.258, -3.612, 16.282], [-6.246, 3.659, 16.438], [-7.182, 1.06, 16.432], [-7.45, 2.581, 14.023], [-6.556, -2.065, 14.023], [-7.45, -4.645, 14.023], [-1.192, -1.032, 14.023], [-3.874, 5.678, 14.023], [-8.344, 0.0, 14.023], [-2.086, 3.613, 14.023], [-2.98, 1.032, 14.023], [-3.874, -1.548, 14.023], [-4.768, -4.129, 14.023], [-4.768, 3.097, 14.023], [-5.662, 0.516, 14.023], [-5.96, 2.065, 11.714], [-5.066, -2.581, 11.714], [-7.748, 4.129, 11.714], [-1.49, 7.742, 11.714], [-2.384, 5.161, 11.714], [-6.854, -0.516, 11.714], [-0.596, 3.097, 11.714], [-1.49, 0.516, 11.714], [-2.384, -2.065, 11.714], [-5.066, 4.645, 11.714], [-3.278, 2.581, 11.714], [-4.172, 0.0, 11.714], [-4.47, 1.548, 9.407], [-5.364, 6.194, 9.407], [-6.258, 3.613, 9.407], [-7.152, 1.032, 9.407], [-0.894, 4.645, 9.407], [-5.364, -1.032, 9.407], [-6.258, -3.613, 9.407], [0.0, 0.0, 9.407], [-2.682, 6.71, 9.407], [-3.576, 4.129, 9.407], [-1.788, 2.065, 9.407], [-2.682, -0.516, 9.407], [-2.98, 1.032, 7.072], [-3.874, 5.678, 7.072], [-4.768, 3.097, 7.072], [-5.662, 0.516, 7.072], [-6.556, -2.065, 7.072], [-3.874, -1.548, 7.072], [-6.556, 5.161, 7.072], [-7.45, 2.581, 7.072], [-8.344, 0.0, 7.072], [-2.086, 3.613, 7.072], [-7.45, -4.645, 7.072], [-2.98, 8.258, 7.072]]}}], "notes_on_the_results": {"notes": ["some of the sheet's atoms lie about a bond's length from the contact's, so mixed states may lie in its gap"]}, "run_times": ["starting structure from the learned potential PET-MAD, 2 runs (76 to 88 atoms): 47 to 54 s each on 16 vCPUs (AMD EPYC).", "r²SCAN+rVV10 relaxation in our DFT code, 2 runs (76 to 88 atoms): 441 to 465 s each on 16 vCPUs (AMD EPYC).", "r²SCAN+rVV10 single point in our DFT code, 2 runs (76 to 88 atoms): 160 to 173 s each on 60 vCPUs (AMD EPYC, Intel Xeon).", "r²SCAN+rVV10 single points on the whole and its two parts in our DFT code, 2 runs (76 to 88 atoms): 198 to 460 s each on 16 vCPUs (AMD EPYC)."]}